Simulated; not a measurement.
{"formula": "ZrMn4B2", "space_group": "Cmmm", "property": "electric field gradients and quadrupole couplings", "method": {"name": "r²SCAN", "program": "dft", "known_error": "In our tests on 74 crystals, none a known magnet or with a U, 83 quadrupole couplings lay typically 10% from the measured ones, but small ones can be far off, and in four salts with nearly degenerate d orbitals Fe's Mössbauer splittings were mostly 1.6 to 3 times too large."}, "notes": ["The gradients are for atoms at rest. Vzz is the tensor's principal value of largest size. A coupling is the size of eQVzz/h, for the isotope's tabulated quadrupole moment Q (Stone, IAEA, INDC(NDS)-0833, 2021). A site's number counts its element's sites in the structure's order.", "The gradients are those of the magnetic state, whose order, uneven filling of the orbitals or slight distortion can give a site a gradient or an asymmetry that the structure's symmetry forbids. Where it makes a site's atoms differ, the largest is given. An NQR line leaves out the hyperfine field of that order, which would split it.", "The remaining notes are on the crystal's structure and ground state.", "r²SCAN can give a metal moments that are too large, or that the real one lacks, and can choose the wrong order."], "caution": "Some of these results are doubtful; see the notes after them.", "values": {"sites": {"Zr": {"Vzz_1e21_V_per_m2": -3.82, "asymmetry": 0.04, "isotope": "91Zr", "quadrupole_coupling_size_MHz": 16.3, "highest_NQR_line_MHz": 4.87}, "Mn1": {"Vzz_1e21_V_per_m2": -2.61, "asymmetry": 0.1, "isotope": "55Mn", "quadrupole_coupling_size_MHz": 20.9, "highest_NQR_line_MHz": 6.24}, "Mn2": {"Vzz_1e21_V_per_m2": -0.45, "asymmetry": 0.02, "isotope": "55Mn", "quadrupole_coupling_size_MHz": 3.61, "highest_NQR_line_MHz": 1.08}, "B": {"Vzz_1e21_V_per_m2": -0.26, "asymmetry": 0.27, "Vzz_axis": "along b (towards a neighbouring B)", "isotope": "11B", "quadrupole_coupling_size_MHz": 0.258, "highest_NQR_line_MHz": 0.13}}}, "structure": {"cell": {"a": 3.403, "b": 13.27, "c": 3.609}, "sites": [["Zr", "2a", 0, 0, 0], ["Mn", "4i", 0, 0.326, 0], ["Mn", "4j", 0, 0.1761, 0.5], ["B", "4j", 0, 0.4325, 0.5]], "relaxed_in": "r²SCAN", "starting_structure": "a calculated one from the Alexandria database"}, "ground_state": {"method": "r²SCAN", "program": "dft", "energy_above_hull_meV_per_atom": 103, "magnetic_order": "antiferromagnetic"}, "notes_on_the_results": {"notes": ["By Löwdin's projections, B's p orbital along the axis of Vzz holds 0.96 electrons, and the two across it 0.96 each on average. These counts move charge from anions to cations, so they compare only between sites with like neighbours, and to about 0.03 electron. In our tests an imbalance of under 0.2 electron followed the gradient poorly.", "At Zr, Mn1 and Mn2, a coarser mesh of k-points may change the gradient by up to a quarter, or by 0.04 × 10²¹ V/m² where it is small."]}, "run_times": {"this_property": ["r²SCAN single point with electric field gradients, 2 runs (14 atoms, spin-polarised): 26 s (528 k-points) and 76 s (1,152 k-points) on 16 vCPUs (AMD EPYC).", "r²SCAN single point (14 atoms, 528 k-points, spin-polarised): 34 s on 16 vCPUs (AMD EPYC).", "Together these used 36 vCPU-minutes."]}}